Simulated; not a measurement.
{"material": "amorphous Al₉₁Hf₉ oxide", "family": "amorphous high-κ oxides", "design": {"base": "Al", "second": "Hf", "second_percent": 9, "third": null, "third_percent": 0, "fourth": null, "fourth_percent": 0, "nitrogen": 0}, "nominal_atomic_percent": {"Al": 35.76, "Hf": 3.54, "O": 60.71}, "method": "The learned potential PET-MAD-S 1.6 cooled 6 melts of about 100 atoms (starting temperature 3100 to 3500 K) at 68 to 76 K/ps, with its pressure corrected to DFT's, to 45% of their starting temperature, and then to 300 K in a few ps. r²SCAN+rVV10 then relaxed each glass's atoms and volume at 0 K. Springs kept the hot anions from pairing. So fast a quench leaves more disorder than a real glass has, and the composition may really crystallise or unmix. VASP then calculated the cells in r²SCAN+rVV10 at one k-point, without spin. A cell counts as relaxed if no force is over 0.15 eV/Å. A learned potential proposes how the ions follow a strain or a field, and directions in which it slides are pinned. That can leave one cell's modulus a fifth too high. The moduli are Voigt's averages, an upper bound. Neighbours are counted within 1.32 times the cation's usual distance to its three nearest anions, and their means are over the cations. The mean bond length averages each kind of bond's median. The formation energy is from the elements' crystals and molecules, whose runs had their own cutoff and k-meshes, with no correction. The electrons' responses are plain r²SCAN's. The spectrum is of independent electrons on a finer mesh, with the empty bands raised by HSE06's shift. Tauc's line is fitted where α is 30,000 to 200,000 per cm, and no gap is given where it ends well below the cells' lowest transitions. The index is at 633 nm, from ε∞ in a finite field, with that spectrum's dispersion.", "check_against_measurements": {"summary": "Against measurements on dense films and bulk glasses of oxides and oxynitrides, this method's mean error, and its root-mean-square error in a change, were: density 1% low and 5% (45 cases); Young's modulus 18% low and 21% (29 cases); index 1% high and 3% (34 cases); dielectric constant κ 3% low and 37% (76 cases); Tauc gap 13% low and 23% (31 cases, and 1 with no value). Over amorphous materials of all sorts, they were 1% high and 2% for 50 bond lengths, and 1% high and 13% for 53 coordination numbers. No formation energy or thermal conductivity was compared.", "properties": {"density": {"bar": "met", "least_change_taken_as_resolved": "12%"}, "Young's modulus": {"bar": "missed, with an error in a change of 21% (23% among films), against a bar of 11% and 64% for predicting no change", "least_change_taken_as_resolved": "26%"}, "refractive index": {"bar": "missed, with an error in a change of 4.1% among films, against a bar of 3.5% and 19% for predicting no change", "least_change_taken_as_resolved": "7%"}, "dielectric constant κ": {"bar": "missed, with an error in a change of 37% (45% among films), against a bar of 15% and 90% for predicting no change", "least_change_taken_as_resolved": "57%"}, "Tauc gap": {"bar": "missed, with an error in a change of 23%, against a bar of 9% and 39% for predicting no change", "least_change_taken_as_resolved": "26%"}, "mean bond length": {"bar": "missed, with an error in a change of 2.7% among films, against a bar of 2% and 22% for predicting no change", "least_change_taken_as_resolved": "4%"}, "mean coordination number": {"bar": "missed, with an error in a change of 13% (15% among films), against a bar of 10% and 69% for predicting no change", "least_change_taken_as_resolved": "17%"}}}, "density_g_per_cm3": {"mean": 3.894, "standard_error": 0.05, "cells": 6}, "youngs_modulus_gpa": {"mean": 152.685, "standard_error": 4.986, "cells": 6}, "refractive_index": {"mean": 1.724, "standard_error": 0.003, "cells": 4}, "static_dielectric_constant": {"mean": 9.666, "standard_error": 0.24, "cells": 4}, "tauc_gap_ev": {"mean": 6.012, "standard_error": 0.044, "cells": 4}, "mean_coordination": {"mean": 4.726, "standard_error": 0.046, "cells": 6}, "mean_bond_length_angstrom": {"mean": 1.845, "standard_error": 0.005, "cells": 6}, "formation_energy_ev_per_atom": {"mean": -3.265, "standard_error": 0.008, "cells": 6}, "reuss_lower_bound_on_youngs_modulus_gpa": 139.839, "neighbours": {"Al": {"O": {"number": 4.588, "median_distance_angstrom": 1.811}}, "Hf": {"O": {"number": 6.143, "median_distance_angstrom": 2.104}}, "O": {"Al": {"number": 2.708, "median_distance_angstrom": 1.811}, "Hf": {"number": 0.352, "median_distance_angstrom": 2.104}}}, "spectrum": {"note": "Near and below the gap it includes the defect states that so fast a quench leaves.", "photon_energy_ev": [5.0, 5.5, 6.0, 6.5, 7.0, 7.5, 8.0, 8.5, 9.0], "epsilon_2": [0.002, 0.006, 0.054, 0.137, 0.405, 0.876, 1.244, 1.477, 1.662]}, "notes_on_the_results": {"remarks": ["HSE06's highest filled and lowest empty levels at Γ, which may be a defect's, lie 5.42, 5.49, 4.86, 5.61 eV apart in the cells. It puts the six levels on each side of the gap 1.20 eV further apart, on average, than r²SCAN does.", "Tauc's line is fitted to the cells' mean r²SCAN spectrum of independent electrons, raised by that much, where α is 30,000 to 200,000 cm⁻¹. α first reaches 10,000 cm⁻¹ at 6.15 eV and 100,000 cm⁻¹ at 7.20 eV.", "The cells' own indices are 1.730, 1.719, 1.726, 1.722, and those cells' mean density is 3.930 g/cm³."]}, "run_times": ["melt and quench on the learned potential PET-MAD-S 1.6 (with VASP's single points, to correct its pressure), 6 runs (99 to 102 atoms): 2,658 to 6,826 s each on 4 vCPUs (AMD EPYC, Intel Xeon).", "r²SCAN+rVV10 relaxation in VASP, 6 runs (99 to 102 atoms): 201 to 434 s each on 16 vCPUs (AMD EPYC, Intel Xeon).", "r²SCAN response to a field in VASP, 4 runs (99 to 102 atoms): 814 to 1,072 s each on 16 vCPUs (AMD EPYC, Intel Xeon).", "r²SCAN+rVV10 force constants in VASP, 4 runs (99 to 102 atoms): 461 to 844 s each on 16 vCPUs (AMD EPYC).", "r²SCAN+rVV10 elastic constants in VASP, 6 runs (99 to 102 atoms): 643 to 1,066 s each on 16 vCPUs (AMD EPYC, Intel Xeon).", "HSE06 levels in VASP, 4 runs (99 to 102 atoms): 108 to 242 s each on 16 vCPUs (AMD EPYC, Intel Xeon).", "r²SCAN optical spectrum in VASP, 4 runs (99 to 102 atoms): 299 to 626 s each on 16 vCPUs (AMD EPYC, Intel Xeon)."]}